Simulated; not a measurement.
{"formula": "Na2Ca(SO4)2", "space_group": "C2/c", "property": "relaxed structure and formation energy", "method": {"name": "r²SCAN", "program": "dft", "known_error": "On oxides and halides in our tests, it missed measured formation enthalpies by 0.07 eV per atom and volumes by 1% on average. Its competing phases and elements may have used any of our builds. Put on one zero, their energies agreed within 0.13 meV per atom in nine of ten, but about one magnetic run in fifty ended in another state."}, "notes": ["A learned potential took the relaxation's first steps, and DFT finished it. No distortion of lower symmetry was looked for, except any that an order of spins or orbitals brings, so the crystal may be unstable against one.", "The hull is built from a list of measured and predicted phases of these elements, in the same method. Most of those were relaxed by a learned potential and then loosely by DFT, which in a few left the potential's cell as it was.", "A label such as O1 counts that element's sites, in the structure's order.", "The formation energy is relative to bcc Na, fcc Ca, orthorhombic S₈ and O₂ molecules.", "Our list of phases has no other structure of this formula, so none was compared.", "The gap in r²SCAN is typically 20 to 30% too narrow, by our tests."], "values": {"formation_energy_eV_per_atom": -2.164, "energy_above_hull_meV_per_atom": 0, "cohesive_energy_eV_per_atom": 4.69, "band_gap_eV": 6.47, "gap_is_direct": false, "least_direct_gap_eV": 6.61, "density_g_per_cm3": 2.82, "volume_Å3_per_atom": 12.62, "magnetic_order": "none", "dimensions_of_bonding": 3, "is_polar": false, "nearest_neighbours_Å": {"S–O": 1.48, "Ca–O": 2.33, "Na–O": 2.33}, "neighbours": {"Na": "7 O at 2.33 to 2.73 Å [1 more O at 3.16 Å]", "Ca": "8 O at 2.33 to 2.65 Å", "S": "4 O (3 at 1.48 and 1 at 1.49 Å)", "O1": "1 S at 1.48 Å and 3 Na (1 at 2.33, 1 at 2.48 and 1 at 2.55 Å)", "O2": "1 S at 1.48 Å, 2 Ca at 2.48 and 2.65 Å and 1 Na at 2.62 Å", "O3": "1 S at 1.48 Å, 1 Ca at 2.33 Å and 1 Na at 2.73 Å", "O4": "1 S at 1.49 Å, 2 Na at 2.36 and 2.49 Å and 1 Ca at 2.41 Å"}, "shortest_distances_of_other_pairs_Å": {"Na–S": 2.99, "Na–Na": 3.37, "Na–Ca": 3.75}, "lowest_mixture_of_other_formulas": [{"formula": "Na2SO4", "space_group": "Fddd", "share_of_atoms": 0.538, "formation_energy_eV_per_atom": -1.969, "structure_is_from": "the Materials Project"}, {"formula": "CaSO4", "space_group": "Cmcm", "share_of_atoms": 0.462, "formation_energy_eV_per_atom": -2.392, "structure_is_from": "the Materials Project"}], "energy_above_that_mixture_meV_per_atom": 0}, "measured": ["Measured at an unlisted temperature: a = 10.129 Å, b = 8.306 Å, c = 8.533 Å and β = 112.19° (Araki and Zoltai, American Mineralogist 52, 1272, 1967; COD 9000154). The relaxed volume is 1.3% smaller. In the measured cell, the relaxed fractional coordinates put every atom within 0.06 Å of its measured place.", "Measured: density 2.8 g/cm³ (glauberite).", "Measured: volume 12.78 Å³/atom (diffraction).", "Measured: volume 12.88 Å³/atom (diffraction)."], "structure": {"cell": {"a": 10.04, "b": 8.278, "c": 8.473, "beta": 111.32}, "sites": [["Na", "8f", 0.1402, 0.0526, 0.4353], ["Ca", "4e", 0, 0.5604, 0.25], ["S", "8f", 0.1852, 0.285, 0.1891], ["O", "8f", 0.1134, 0.128, 0.1331], ["O", "8f", 0.1241, 0.4139, 0.0615], ["O", "8f", 0.1597, 0.2278, 0.7748], ["O", "8f", 0.1616, 0.3354, 0.3455]], "relaxed_in": "r²SCAN", "before_relaxation": {"source": "a measured one from the Crystallography Open Database", "space_group": "C2/c", "cell": {"a": 10.129, "b": 8.306, "c": 8.533, "beta": 112.19}, "sites": [["Na", "8f", 0.1371, 0.0555, 0.4394], ["Ca", "4e", 0, 0.5644, 0.25], ["S", "8f", 0.1856, 0.2857, 0.1888], ["O", "8f", 0.1134, 0.1303, 0.1325], ["O", "8f", 0.1252, 0.4106, 0.0583], ["O", "8f", 0.16, 0.2294, 0.7697], ["O", "8f", 0.1616, 0.3367, 0.3399]]}}, "notes_on_the_results": {"notes": ["Through its 7 O, Na shares edges with 3 Na, 1 Ca and 2 S, and corners with 2 Na, 3 Ca and 3 S. Through its 8 O, Ca shares edges with 2 Na, 2 Ca and 2 S, and corners with 6 Na and 4 S. Through its 4 O, S shares edges with 2 Na and 1 Ca, and corners with 3 Na and 2 Ca.", "The relaxed crystal is itself among the listed phases, one from the Materials Project, and the Materials Project or the COD lists a sample in its space group.", "No moments survive from a start with parallel spins.", "The band gap is indirect, from the zone-boundary point k = (0.5, 0.5, −0.5) to Γ. The least direct gap lies at Γ. Here k is in the reciprocal axes of the conventional cell."]}, "run_times": {"relaxation_and_ground_state": ["r²SCAN single point, 2 runs (26 atoms): 10 s (32 k-points, spin-polarised) and 12 s (147 k-points) on 16 vCPUs (AMD EPYC).", "r²SCAN relaxation (26 atoms, 32 k-points, 5 steps): 9 s on 16 vCPUs (AMD EPYC).", "r²SCAN single point with band energies, 2 runs (26 atoms, 32 k-points): 7 s (bands at 27 k-points) and 16 s (bands at 89 k-points) on 16 vCPUs (AMD EPYC).", "Together these used 14 vCPU-minutes."]}}